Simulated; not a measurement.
{"formula": "Bi4V2O11", "space_group": "Cm", "property": "second-order optical susceptibility", "method": {"name": "r²SCAN perturbation theory to third order, for the electrons at low frequency with the ions held", "program": "The DFT code, with our own scripts for the figures over directions", "known_error": "In our tests on 17 crystals with gaps over 1.5 eV in r²SCAN, a main entry was typically 15% from the one measured with infrared light and at worst 3 times it, in NaNO₂, and small entries were far rougher."}, "notes": ["The response has local fields but no excitons, and keeps r²SCAN's own gap, which is about 2.8 eV on its k-mesh, though a mesh can miss the band edges.", "d is half of χ⁽²⁾, in Voigt's notation with x along a, y along b and z normal to both. Symmetry, and Kleinman's at low frequency, gives the entries that aren't listed, and all change sign in the inverted crystal.", "A powder's d is Kurtz and Perry's root mean square over orientations, which ignores phase matching. The largest d is a size, without its sign.", "Miller's ratio is the powder's d over the cube of the mean linear susceptibility.", "Where a cation has a lone pair, as Pb, Bi and Sn can, r²SCAN can greatly overstate the polar distortion, as it did in PbTiO₃ and Sn₂P₂S₆.", "The tests that give the known error had no compound of Bi.", "The values leave out spin–orbit coupling.", "The remaining notes are on the crystal's structure and ground state.", "With spin–orbit coupling a gap in r²SCAN is usually too narrow, so it needn't be nearer the real one than the gap without."], "caution": "The crystal's structure or ground state is in some doubt; see the notes after the results.", "values": {"powder_d_pm_per_V": 7.84, "largest_d_with_pump_and_harmonic_polarised_alike_pm_per_V": 10.1, "light_polarised_for_that_d": "at θ = 36° from z and φ = 93° from x", "d_pm_per_V": {"d33": -9.45, "d11": 7.32, "d32": -6.08, "d12": 5.25, "d31": 3.1, "d13": -2.15}, "refractive_indices_for_light_polarised": {"at θ = 54° from z and φ = 180° from x": 2.322, "along b": 2.344, "at θ = 36° from z and φ = 0° from x": 2.39}, "miller_ratio_pm_per_V": 0.084}, "measured": ["Measured on Bi2VO5.5 (alloy): refractive index 2.4 (film, at 532 nm).", "Measured on Bi2VO5.5 (alloy): refractive index 2.42 (visible range, exact wavelength not stated; sol-gel film annealed at 650 C, spectroscopic ellipsometry)."], "structure": {"cell": {"a": 5.68, "b": 15.153, "c": 5.63, "beta": 92.21}, "sites": [["Bi", "4b", 0, 0.1612, 0], ["Bi", "4b", 0.0706, 0.3238, 0.4774], ["V", "2a", 0.0725, 0, 0.5125], ["V", "2a", 0.502, 0, 0.9422], ["O", "2a", 0.2795, 0, 0.119], ["O", "2a", 0.3731, 0, 0.6435], ["O", "2a", 0.9185, 0, 0.7546], ["O", "4b", 0.132, 0.3988, -0.0022], ["O", "4b", 0.3007, 0.2471, 0.2246], ["O", "4b", 0.3202, 0.2501, 0.7071], ["O", "4b", 0.4914, 0.4023, 0.3817]], "relaxed_in": "r²SCAN", "starting_structure": "a calculated one from the Alexandria database"}, "ground_state": {"method": "r²SCAN", "program": "dft", "energy_above_hull_meV_per_atom": 17, "magnetic_order": "none"}, "notes_on_the_results": {"notes": ["The remaining notes are on the crystal's structure and ground state.", "The crystal's relaxation moved far from the starting structure.", "Such an estimate is often off by about 10 meV per atom. The estimate rests on a structure that a learned potential relaxed, and DFT didn't.", "Another structure of this formula, one from the Materials Project in space group P2_1/c, lies 11 meV per atom below the crystal.", "Without spin–orbit coupling, a wide gap in r²SCAN of an oxide of Bi is typically within about 10% of the measured edge of absorption."]}, "run_times": {"this_property": ["r²SCAN DFPT Raman tensors and χ⁽²⁾ with their ground state (17 atoms, 4×4×4 k-mesh, further k-points of its own for the field's response): 2.1 min on 16 vCPUs (AMD EPYC)."]}}